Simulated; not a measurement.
{"material": "amorphous C₂₈N₂₇Si₂₆B₁₉ at 2.899 g/cm³", "family": "covalent amorphous films", "design": {"base": "Si", "second": "N", "second_percent": 27, "third": "C", "third_percent": 28, "fourth": "B", "fourth_percent": 19, "packing": 98}, "nominal_atomic_percent": {"B": 19.0, "C": 28.0, "N": 27.0, "Si": 26.0}, "method": "One cell of this glass, which learned potentials quenched from the melt and DFT then relaxed. One cell's values scatter about the glass's. Springs hindered gas molecules from forming while it was hot, and where there is Si they also hinder any O from bonding to C or H. The density is an input. So fast a quench leaves far more dangling bonds than a real film has, and the composition may really crystallise or unmix. VASP then calculated the cells in r²SCAN+rVV10 at one k-point, without spin. A cell counts as relaxed if no force is over 0.15 eV/Å. A learned potential proposes how the ions follow a strain or a field, and directions in which it slides are pinned. That can leave one cell's modulus a fifth too high. The moduli are Voigt's averages, an upper bound. Neighbours are counted within 0.4 Å of the sum of their covalent radii but not across four-membered rings, and their means are over the atoms other than hydrogen. The mean bond length averages each kind of bond's median, and leaves out bonds to hydrogen. The formation energy is from the elements' crystals and molecules, whose runs had their own cutoff and k-meshes, with no correction. The electrons' responses are plain r²SCAN's. The spectrum is of independent electrons on a finer mesh, with the empty bands raised by HSE06's shift. The index is at 633 nm, from ε∞ in a finite field, with that spectrum's dispersion. A defect's absorption can pull a cell's index below √ε∞.", "check_against_measurements": {"summary": "Against measurements on deposited films, at their measured densities, this method's mean error, and its root-mean-square error in a change, were: Young's modulus 15% high and 31% (9 cases, and 4 with no value); index 31% high and 76% (10 cases, and 7 with no value); dielectric constant κ 4% low and 23% (13 cases, and 1 with no value). Over amorphous materials of all sorts, they were 1% high and 2% for 50 bond lengths, and 1% high and 13% for 53 coordination numbers. The index did no better than predicting no change. No formation energy or thermal conductivity was compared.", "properties": {"Young's modulus": {"bar": "missed, with an error in a change of 31%, against a bar of 22% and 143% for predicting no change", "least_change_taken_as_resolved": "37%"}, "dielectric constant κ": {"bar": "missed, with an error in a change of 23%, against a bar of 15% and 40% for predicting no change", "least_change_taken_as_resolved": "27%"}, "mean bond length": {"bar": "missed, with an error in a change of 2.7% among films, against a bar of 2% and 22% for predicting no change", "least_change_taken_as_resolved": "4%"}, "mean coordination number": {"bar": "missed, with an error in a change of 13% (15% among films), against a bar of 10% and 69% for predicting no change", "least_change_taken_as_resolved": "17%"}}, "failed": {"refractive index": "an error in a change of 76%, against a bar of 3.5% and 18% for predicting no change"}}, "atoms_in_the_cell": {"B": 19, "C": 28, "N": 27, "Si": 26}, "density_g_per_cm3": 2.899, "youngs_modulus_gpa": 285.053, "mean_coordination": 3.66, "mean_bond_length_angstrom": 1.697, "formation_energy_ev_per_atom": -0.279, "pressure_gpa": 6.685, "bulk_modulus_gpa": 215.208, "shear_modulus_gpa": 111.415, "hse06_gap_between_levels_at_gamma_ev": 1.273, "failures": ["It gave no response to a field. Its ε∞ was very uneven or far too large, as a level in the gap can make it, and is left out."], "structure_from_the_learned_potential": {"cubic_cell_side_angstrom": 9.814, "positions_angstrom": {"B": [[5.846, 5.524, 7.299], [2.533, 3.436, 0.617], [7.884, 0.019, 3.516], [5.457, 6.67, 2.327], [0.706, 8.635, 4.391], [6.715, 1.706, 7.466], [5.792, 3.208, 2.664], [0.459, 1.136, 4.408], [4.237, 4.608, 4.528], [1.442, 4.925, 6.688], [3.331, 6.927, 0.069], [3.581, 4.193, 7.983], [1.918, 5.198, 1.528], [5.62, 8.318, 2.449], [7.399, 3.79, 8.856], [4.224, 0.922, 7.036], [5.329, 4.811, 1.977], [4.526, 2.668, 8.272], [0.985, 3.631, 3.503]], "C": [[1.265, 4.334, 0.425], [4.057, 5.903, 2.456], [2.41, 7.646, 1.072], [6.708, 3.183, 3.962], [2.13, 4.51, 2.911], [3.197, 5.358, 3.662], [9.082, 1.0, 3.335], [5.282, 2.133, 7.083], [7.242, 7.096, 9.47], [1.441, 2.402, 4.403], [7.829, 2.373, 8.302], [8.417, 9.477, 0.048], [5.583, 4.91, 0.435], [3.969, 6.789, 8.536], [5.445, 1.664, 0.725], [7.1, 8.977, 2.281], [7.219, 4.803, 7.535], [7.314, 0.435, 6.744], [3.073, 6.174, 1.361], [7.06, 9.518, 0.838], [7.304, 8.574, 9.432], [6.018, 3.803, 9.628], [6.102, 0.628, 0.179], [4.482, 5.505, 7.969], [6.766, 5.75, 2.403], [5.005, 2.74, 9.679], [3.549, 3.187, 9.326], [9.54, 9.008, 0.968]], "N": [[5.444, 5.373, 4.863], [1.473, 6.236, 6.068], [5.387, 0.776, 4.731], [4.091, 3.225, 4.866], [0.497, 6.697, 8.862], [9.711, 1.934, 0.681], [2.767, 3.277, 2.083], [0.15, 4.57, 7.3], [6.664, 7.866, 5.1], [1.941, 8.051, 3.874], [8.252, 5.52, 4.997], [9.471, 3.653, 2.889], [8.816, 7.455, 6.818], [4.618, 9.46, 7.593], [5.592, 1.902, 2.103], [3.897, 7.478, 5.754], [2.899, 1.211, 6.543], [8.759, 2.837, 5.578], [0.719, 0.004, 5.255], [9.212, 8.075, 4.013], [0.266, 1.08, 7.68], [2.545, 4.017, 6.907], [4.424, 9.09, 2.613], [1.928, 0.487, 2.217], [1.874, 8.564, 7.394], [9.391, 6.536, 1.623], [8.524, 4.477, 0.058]], "Si": [[2.666, 2.733, 5.749], [6.221, 9.624, 8.29], [9.621, 3.544, 1.164], [1.473, 0.284, 6.799], [0.652, 7.495, 0.564], [7.922, 5.89, 0.985], [0.215, 5.008, 8.946], [9.04, 1.245, 9.099], [5.458, 6.841, 5.712], [6.766, 9.62, 5.123], [8.725, 7.984, 2.339], [8.54, 4.41, 6.324], [6.917, 4.994, 4.035], [4.697, 0.856, 3.196], [0.284, 0.7, 1.793], [8.429, 2.63, 3.862], [7.571, 6.608, 7.76], [3.571, 8.12, 7.333], [8.278, 7.227, 5.189], [5.469, 6.674, 0.069], [2.724, 8.769, 2.46], [0.687, 7.292, 7.262], [5.544, 2.417, 5.26], [8.696, 1.659, 6.817], [2.611, 6.763, 4.822], [2.686, 1.825, 3.04]]}}, "structure_relaxed_by_dft": {"cubic_cell_side_angstrom": 9.814, "positions_angstrom": {"B": [[5.859, 5.496, 7.268], [2.535, 3.447, 0.622], [7.863, 0.008, 3.468], [5.469, 6.659, 2.47], [0.696, 8.618, 4.368], [6.734, 1.76, 7.46], [5.739, 3.231, 2.704], [0.434, 1.125, 4.412], [4.223, 4.583, 4.566], [1.437, 4.939, 6.667], [3.364, 6.894, 0.08], [3.517, 4.211, 8.022], [1.96, 5.213, 1.553], [5.622, 8.316, 2.307], [7.449, 3.794, 8.867], [4.226, 0.898, 7.005], [5.276, 4.795, 2.049], [4.546, 2.584, 8.329], [0.965, 3.638, 3.512]], "C": [[1.286, 4.367, 0.446], [4.086, 5.875, 2.534], [2.399, 7.608, 1.047], [6.687, 3.144, 3.992], [2.115, 4.515, 2.935], [3.188, 5.339, 3.71], [9.07, 0.984, 3.337], [5.281, 2.145, 7.106], [7.224, 7.164, 9.464], [1.404, 2.396, 4.406], [7.859, 2.382, 8.283], [8.447, 9.51, 0.035], [5.828, 5.003, 0.555], [3.956, 6.717, 8.505], [5.467, 1.717, 0.729], [7.096, 8.981, 2.22], [7.228, 4.804, 7.559], [7.293, 0.475, 6.712], [3.117, 6.175, 1.407], [7.074, 9.558, 0.796], [7.329, 8.626, 9.398], [6.065, 3.862, 9.647], [6.119, 0.687, 0.167], [4.489, 5.447, 7.956], [6.773, 5.833, 2.538], [5.034, 2.835, 9.71], [3.561, 3.203, 9.316], [9.549, 9.013, 0.96]], "N": [[5.429, 5.326, 4.944], [1.457, 6.241, 6.044], [5.345, 0.729, 4.725], [4.074, 3.185, 4.852], [0.468, 6.699, 8.834], [9.71, 1.961, 0.691], [2.753, 3.27, 2.088], [0.168, 4.567, 7.299], [6.66, 7.871, 5.107], [1.935, 8.053, 3.853], [8.244, 5.508, 5.026], [9.449, 3.673, 2.894], [8.806, 7.467, 6.804], [4.631, 9.452, 7.589], [5.573, 1.92, 2.123], [3.904, 7.479, 5.742], [2.909, 1.198, 6.538], [8.761, 2.842, 5.574], [0.718, 9.8, 5.24], [9.197, 8.058, 3.991], [0.298, 1.084, 7.67], [2.548, 4.028, 6.903], [4.417, 9.082, 2.523], [1.92, 0.496, 2.227], [1.894, 8.541, 7.388], [9.333, 6.515, 1.561], [8.542, 4.473, 0.035]], "Si": [[2.643, 2.719, 5.746], [6.252, 9.673, 8.271], [9.633, 3.58, 1.178], [1.486, 0.258, 6.777], [0.628, 7.473, 0.552], [7.797, 5.866, 0.967], [0.234, 5.005, 8.954], [9.08, 1.266, 9.094], [5.465, 6.837, 5.726], [6.758, 9.617, 5.096], [8.688, 7.943, 2.306], [8.548, 4.397, 6.344], [6.9, 4.95, 4.095], [4.686, 0.82, 3.167], [0.272, 0.708, 1.798], [8.424, 2.614, 3.857], [7.612, 6.606, 7.788], [3.586, 8.093, 7.327], [8.274, 7.222, 5.172], [5.466, 6.7, 0.063], [2.705, 8.758, 2.416], [0.678, 7.291, 7.248], [5.52, 2.368, 5.256], [8.719, 1.639, 6.791], [2.61, 6.771, 4.801], [2.677, 1.832, 3.062]]}}, "run_times": ["melt and quenches on learned NEPs in LAMMPS, and an anneal on PET-MAD-S 1.6, 6 runs (100 atoms): 6,763 to 7,743 s each on 4 vCPUs (AMD EPYC).", "r²SCAN+rVV10 relaxation in VASP, 6 runs (100 atoms): 355 to 1,908 s each on 16 vCPUs (AMD EPYC, Intel Xeon).", "r²SCAN response to a field in VASP, 3 runs (100 atoms): 515 to 1,527 s each on 16 vCPUs (AMD EPYC, Intel Xeon).", "r²SCAN+rVV10 force constants in VASP, 2 runs (100 atoms): 612 to 2,562 s each on 16 vCPUs (AMD EPYC).", "r²SCAN+rVV10 elastic constants in VASP, 5 runs (100 atoms): 441 to 1,913 s each on 16 vCPUs (AMD EPYC, Intel Xeon).", "HSE06 levels in VASP, 4 runs (100 atoms): 92 to 521 s each on 16 vCPUs (AMD EPYC).", "r²SCAN optical spectrum in VASP, 4 runs (100 atoms): 211 to 858 s each on 16 vCPUs (AMD EPYC, Intel Xeon).", "r²SCAN+rVV10 force constants in VASP, with no result: 537 s on 16 vCPUs (AMD EPYC).", "r²SCAN response to a field in VASP, with no result: 67 s on 16 vCPUs (AMD EPYC)."]}